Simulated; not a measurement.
{"material": "amorphous Ta₀.₈Hf₀.₂O₂.₄ on monolayer WSe₂", "family": "amorphous insulators on monolayer channels", "design": {"channel": "WSe2", "host": "Ta", "guest": "Hf", "share": 0.2, "nitrogen": 0}, "what": "one periodic stack of amorphous Ta₀.₈Hf₀.₂O₂.₄ and monolayer WSe₂, with two interfaces", "formula": "Hf7Ta28W12H8O88Se24", "method": "A stack is periodic, with one perfect trigonal prismatic sheet of 12 formula units between the two faces of a film of the insulator. The film was melted and quenched alone by the learned potential PET-MAD, with every mass set to 25 u, and four hydrogens on each face, which extra anions balance (two H₂O in an oxide). Restraints kept it within 21 Å, the anions apart, and each hydrogen on an anion near its face. That potential, with D3's dispersion, laid the sheet on the film and set the stack's height. Then r²SCAN+rVV10 relaxed its atoms for up to about eight steps at Γ, and r²SCAN at one other k-point lined up the sheet and the film's middle by the potentials at their atoms. The insulator's edges are medians over 6 cells of the glass alone, which PET-MAD quenched and r²SCAN relaxed. They are from PBE0 with 1/ε∞ of exact exchange, in one snapshot of PET-MAD's zero-point and 300 K vibrations. The sheet is cut from the 2H crystal, as r²SCAN+rVV10 relaxes that. Its edges are the free sheet's in HSE06, each moved as spin–orbit coupling moves r²SCAN's. The code is our DFT code, but for the crystal, the spin–orbit shifts and the glass's ε∞, which are VASP's.", "check_against_measurements": {"summary": "This method failed its check, against 20 barriers for holes by photoemission on MoS₂ and WS₂ of one or more layers. A change of insulator was 1.31 eV off (root mean square), where 0.5 was allowed and predicting no change gives 1.28. The values were 1.0 eV off, and the worst, one each of TiO₂ and ZnO, 2.5 eV. Three changes of channel on silica were 0.95 eV off, against 0.57. Six conduction edges by internal photoemission were from 0.4 eV too low to 1.4 eV too high. These figures are from before hydrogen was tethered to the anions in the melt. The channel's gap, which the barrier for electrons subtracts, is unchecked, as are the density, the permittivity and the bonds.", "properties": {}}, "caveats": ["The barriers rest on the dipoles of the film's faces, which the potential and the assumed amount of hydrogen set, and the standard errors leave that out. The potential feels no long-range field, and nothing keeps a film unpolarised. So a stack's barriers are for the film's middle, between faces whose own can differ by 2 eV. An insulator that is grown on a sheet may meet it quite differently, and its screening of the sheet's gap isn't included.", "A stack has a gap if r²SCAN gives it over 0.3 eV at its one k-point. The others are averaged in, and the mean is unsound if they are the majority.", "By our own rule, a cell is partly crystallised if its cations' strongest Bragg peak is over half a perfect crystal's. Glassy ones have 0.15 to 0.4 of it, and some lie between.", "The hybrid's gaps of these glasses can miss those of real films by about 2 eV either way. Silica's is 9.9 eV against a measured 8.9 (Afanas'ev and Stesmans, 2000).", "The quick quench leaves defects in some films, such as molecules of water, or silicon with under four anions."], "this_stack": {"electron_barrier_ev": 0.648, "hole_barrier_ev": 3.343, "r2scan_gap_at_one_k_point_ev": 1.891}, "mean_of_all_stacks": {"electron_barrier_ev": 0.631, "hole_barrier_ev": 3.361, "percent_with_a_gap": 100.0}, "partly_crystallised": false, "strongest_bragg_peak_of_the_cations": 0.192, "closest_pair_across_without_hydrogen": {"atoms": "Se–O", "angstrom": 2.79}, "hydrogens_on_no_anion": 0, "quench_ps": 13.8, "structure_from_learned_potential": {"lattice_angstrom": [[11.424, 0.0, 0.0], [-5.712, 9.894, 0.0], [0.0, 0.0, 27.655]], "sites_fractional": [["W", 0.1827, 0.6909, 0.059], ["Se", 0.8493, 0.3578, 0.999], ["Se", 0.8512, 0.3583, 0.1186], ["W", 0.349, 0.024, 0.0594], ["Se", 0.0162, 0.6913, 0.9989], ["Se", 0.0159, 0.6912, 0.1194], ["W", 0.1829, 0.1918, 0.0591], ["Se", 0.8507, 0.8589, 0.9982], ["Se", 0.8487, 0.8578, 0.1188], ["W", 0.3488, 0.5242, 0.0588], ["Se", 0.0167, 0.191, 0.9985], ["Se", 0.0157, 0.1913, 0.119], ["W", 0.5156, 0.8572, 0.0588], ["Se", 0.1832, 0.5248, 0.9983], ["Se", 0.1824, 0.5242, 0.1192], ["W", 0.5157, 0.3596, 0.0592], ["Se", 0.1833, 0.0249, 0.9992], ["Se", 0.1825, 0.0247, 0.1193], ["W", 0.6823, 0.6932, 0.058], ["Se", 0.3495, 0.3575, 0.9988], ["Se", 0.3495, 0.3587, 0.1194], ["W", 0.8496, 0.0246, 0.0587], ["Se", 0.5147, 0.6909, 0.9981], ["Se", 0.5157, 0.6909, 0.1189], ["W", 0.684, 0.1909, 0.0594], ["Se", 0.3493, 0.8583, 0.9989], ["Se", 0.3493, 0.8574, 0.1193], ["W", 0.8501, 0.5256, 0.0592], ["Se", 0.5176, 0.1922, 0.0003], ["Se", 0.5168, 0.1925, 0.1192], ["W", 0.0162, 0.858, 0.059], ["Se", 0.6834, 0.5251, 0.9992], ["Se", 0.6825, 0.5284, 0.1178], ["W", 0.0173, 0.3581, 0.0585], ["Se", 0.6827, 0.0247, 0.9988], ["Se", 0.6827, 0.0235, 0.119], ["O", 0.4594, 0.1795, 0.72], ["O", 0.2378, 0.1109, 0.3063], ["O", 0.3768, 0.2631, 0.449], ["Ta", 0.9933, 0.9753, 0.4827], ["O", 0.6707, 0.8597, 0.3812], ["O", 0.8113, 0.2118, 0.5965], ["Ta", 0.8469, 0.5474, 0.5874], ["Hf", 0.3653, 0.42, 0.4084], ["Hf", 0.9179, 0.2109, 0.74], ["O", 0.167, 0.6618, 0.3065], ["O", 0.1199, 0.0321, 0.4201], ["Ta", 0.2432, 0.4223, 0.7888], ["O", 0.6133, 0.4322, 0.2975], ["O", 0.5184, 0.9067, 0.6214], ["O", 0.2885, 0.4603, 0.3483], ["Ta", 0.4764, 0.1512, 0.6465], ["O", 0.1729, 0.9592, 0.7489], ["Ta", 0.9087, 0.4904, 0.7098], ["Ta", 0.6524, 0.4307, 0.3684], ["O", 0.0864, 0.627, 0.4912], ["O", 0.7399, 0.3265, 0.3346], ["O", 0.3273, 0.4123, 0.8433], ["O", 0.6004, 0.5271, 0.4129], ["O", 0.8496, 0.8538, 0.4335], ["O", 0.9007, 0.7278, 0.5749], ["O", 0.4893, 0.3245, 0.6455], ["O", 0.542, 0.3977, 0.9057], ["O", 0.7621, 0.9388, 0.8799], ["O", 0.5157, 0.9844, 0.771], ["O", 0.587, 0.8074, 0.7951], ["Ta", 0.0596, 0.283, 0.488], ["O", 0.7999, 0.0723, 0.7881], ["O", 0.3318, 0.5667, 0.244], ["O", 0.0565, 0.3242, 0.794], ["O", 0.6049, 0.2828, 0.409], ["O", 0.9865, 0.0018, 0.8113], ["O", 0.5199, 0.9756, 0.4207], ["Ta", 0.2753, 0.5783, 0.3062], ["Ta", 0.444, 0.7944, 0.753], ["O", 0.8306, 0.5792, 0.3691], ["O", 0.4371, 0.5461, 0.6517], ["O", 0.9941, 0.4751, 0.3608], ["Ta", 0.854, 0.9981, 0.3864], ["O", 0.093, 0.1523, 0.5154], ["O", 0.7999, 0.0644, 0.6869], ["O", 0.3172, 0.61, 0.7723], ["Ta", 0.4375, 0.1447, 0.4363], ["Ta", 0.8974, 0.3142, 0.3242], ["O", 0.5228, 0.2073, 0.2585], ["O", 0.9708, 0.9827, 0.3447], ["O", 0.7113, 0.4068, 0.1966], ["O", 0.8917, 0.2709, 0.4959], ["Hf", 0.1707, 0.7971, 0.4551], ["O", 0.0446, 0.6672, 0.6933], ["O", 0.8562, 0.1515, 0.3539], ["O", 0.8295, 0.2851, 0.2585], ["O", 0.2996, 0.8163, 0.7218], ["O", 0.0637, 0.8644, 0.4936], ["O", 0.5577, 0.1728, 0.587], ["O", 0.5578, 0.2352, 0.8133], ["O", 0.6799, 0.6641, 0.511], ["O", 0.8055, 0.4685, 0.653], ["O", 0.1597, 0.4425, 0.5293], ["O", 0.0909, 0.7914, 0.3867], ["O", 0.3811, 0.1442, 0.8968], ["O", 0.5645, 0.1451, 0.4872], ["O", 0.2556, 0.2974, 0.7504], ["Ta", 0.1391, 0.0941, 0.7737], ["O", 0.057, 0.8291, 0.305], ["O", 0.6365, 0.0124, 0.5397], ["O", 0.6134, 0.1229, 0.675], ["O", 0.0141, 0.1006, 0.7229], ["O", 0.9376, 0.1045, 0.4426], ["O", 0.5615, 0.8222, 0.4691], ["O", 0.5554, 0.7172, 0.5767], ["O", 0.6385, 0.5396, 0.7171], ["O", 0.0076, 0.4036, 0.7056], ["Ta", 0.1769, 0.6098, 0.5457], ["O", 0.4498, 0.6206, 0.4207], ["O", 0.8582, 0.9098, 0.5295], ["Ta", 0.4967, 0.9376, 0.4948], ["Ta", 0.4647, 0.7959, 0.3984], ["Ta", 0.4532, 0.7192, 0.6282], ["O", 0.8959, 0.5558, 0.2778], ["Ta", 0.1711, 0.863, 0.6936], ["Hf", 0.8641, 0.9097, 0.6819], ["Ta", 0.5855, 0.1674, 0.757], ["O", 0.7771, 0.2931, 0.7427], ["O", 0.301, 0.9886, 0.648], ["Ta", 0.7042, 0.0505, 0.6282], ["Hf", 0.4514, 0.3206, 0.8432], ["O", 0.4234, 0.7391, 0.3319], ["Ta", 0.0027, 0.6407, 0.3345], ["O", 0.6647, 0.5399, 0.5906], ["O", 0.4339, 0.3381, 0.3561], ["O", 0.7856, 0.7407, 0.831], ["O", 0.5145, 0.7734, 0.6968], ["O", 0.7813, 0.4267, 0.5375], ["Ta", 0.7348, 0.3881, 0.2579], ["Ta", 0.7357, 0.6236, 0.777], ["O", 0.1805, 0.358, 0.4368], ["Hf", 0.6527, 0.7095, 0.4479], ["Ta", 0.5805, 0.5158, 0.6535], ["Ta", 0.7455, 0.7593, 0.5729], ["Ta", 0.4029, 0.2691, 0.2907], ["O", 0.2778, 0.6479, 0.6076], ["Hf", 0.7218, 0.2279, 0.5349], ["O", 0.2691, 0.1565, 0.822], ["O", 0.0293, 0.5777, 0.5853], ["Ta", 0.7784, 0.9076, 0.8133], ["O", 0.7847, 0.9363, 0.6134], ["O", 0.586, 0.4889, 0.808], ["O", 0.3333, 0.0459, 0.3804], ["O", 0.29, 0.7397, 0.4175], ["O", 0.355, 0.3504, 0.2481], ["Ta", 0.1468, 0.9805, 0.36], ["O", 0.86, 0.5621, 0.7661], ["O", 0.0799, 0.3913, 0.2883], ["O", 0.0229, 0.8877, 0.6699], ["O", 0.792, 0.8096, 0.7447], ["O", 0.3359, 0.7825, 0.5233], ["O", 0.3345, 0.9731, 0.4751], ["O", 0.73, 0.7221, 0.6478], ["H", 0.0716, 0.3644, 0.2549], ["H", 0.0326, 0.8461, 0.2736], ["H", 0.4963, 0.153, 0.2295], ["H", 0.3498, 0.4918, 0.2371], ["H", 0.609, 0.4915, 0.9021], ["H", 0.7665, 0.8798, 0.9037], ["H", 0.4456, 0.1353, 0.9168], ["H", 0.326, 0.0623, 0.8789]]}, "structure_after_r2scan": {"lattice_angstrom": [[11.424, 0.0, 0.0], [-5.712, 9.894, 0.0], [0.0, 0.0, 27.655]], "sites_fractional": [["W", 0.2009, 0.7275, 0.0596], ["Se", 0.8674, 0.3941, 0.9992], ["Se", 0.8705, 0.3951, 0.1196], ["W", 0.3666, 0.0599, 0.0599], ["Se", 0.0341, 0.7276, 0.9993], ["Se", 0.034, 0.7273, 0.1201], ["W", 0.2014, 0.2281, 0.0599], ["Se", 0.8686, 0.8956, 0.999], ["Se", 0.8671, 0.8943, 0.1198], ["W", 0.3676, 0.5608, 0.0595], ["Se", 0.0351, 0.2275, 0.999], ["Se", 0.0345, 0.2284, 0.12], ["W", 0.5345, 0.8948, 0.0596], ["Se", 0.2015, 0.5614, 0.9989], ["Se", 0.201, 0.5607, 0.1198], ["W", 0.5342, 0.3956, 0.0599], ["Se", 0.2004, 0.0608, 0.9996], ["Se", 0.2006, 0.0608, 0.1204], ["W", 0.7009, 0.7289, 0.0589], ["Se", 0.3676, 0.394, 0.9992], ["Se", 0.3678, 0.3952, 0.1204], ["W", 0.8679, 0.0615, 0.0596], ["Se", 0.5335, 0.728, 0.9988], ["Se", 0.5344, 0.7277, 0.1198], ["W", 0.7024, 0.2276, 0.0603], ["Se", 0.3675, 0.8944, 0.9992], ["Se", 0.3675, 0.8937, 0.1201], ["W", 0.8674, 0.561, 0.0597], ["Se", 0.5356, 0.228, 0.0007], ["Se", 0.5333, 0.2269, 0.12], ["W", 0.0342, 0.8943, 0.0598], ["Se", 0.701, 0.5613, 0.9992], ["Se", 0.7013, 0.5644, 0.1193], ["W", 0.0351, 0.3945, 0.0591], ["Se", 0.7013, 0.0616, 0.9993], ["Se", 0.7013, 0.0606, 0.1204], ["O", 0.448, 0.1643, 0.7191], ["O", 0.2389, 0.0954, 0.3077], ["O", 0.3721, 0.245, 0.4496], ["Ta", 0.987, 0.9695, 0.4826], ["O", 0.6689, 0.8531, 0.3803], ["O", 0.8171, 0.2027, 0.5953], ["Ta", 0.8471, 0.5386, 0.5878], ["Hf", 0.3648, 0.4061, 0.408], ["Hf", 0.908, 0.2012, 0.7381], ["O", 0.1609, 0.6449, 0.3107], ["O", 0.102, 0.0252, 0.4158], ["Ta", 0.233, 0.4125, 0.7862], ["O", 0.6079, 0.4201, 0.2986], ["O", 0.5077, 0.8862, 0.6187], ["O", 0.2913, 0.4481, 0.3473], ["Ta", 0.4676, 0.1347, 0.6481], ["O", 0.162, 0.9525, 0.7482], ["Ta", 0.8963, 0.4824, 0.7125], ["Ta", 0.6465, 0.4109, 0.3687], ["O", 0.093, 0.6293, 0.492], ["O", 0.7306, 0.3085, 0.334], ["O", 0.3184, 0.4065, 0.8408], ["O", 0.5928, 0.5096, 0.4132], ["O", 0.8443, 0.8432, 0.4338], ["O", 0.8963, 0.7193, 0.5751], ["O", 0.4922, 0.3114, 0.6427], ["O", 0.5375, 0.3984, 0.903], ["O", 0.7522, 0.9363, 0.8774], ["O", 0.5002, 0.9729, 0.7742], ["O", 0.5765, 0.7982, 0.7944], ["Ta", 0.0557, 0.2741, 0.4854], ["O", 0.7861, 0.0616, 0.7843], ["O", 0.3304, 0.5593, 0.2442], ["O", 0.0474, 0.3012, 0.7932], ["O", 0.5983, 0.2625, 0.4095], ["O", 0.9751, 0.994, 0.8097], ["O", 0.5159, 0.9641, 0.423], ["Ta", 0.2727, 0.565, 0.3065], ["Ta", 0.4308, 0.7854, 0.7527], ["O", 0.824, 0.5593, 0.3719], ["O", 0.4399, 0.5351, 0.6572], ["O", 0.9831, 0.4564, 0.3613], ["Ta", 0.8532, 0.9844, 0.385], ["O", 0.0886, 0.1462, 0.5148], ["O", 0.7945, 0.0585, 0.6832], ["O", 0.305, 0.6011, 0.7704], ["Ta", 0.4334, 0.1265, 0.4385], ["Ta", 0.8914, 0.3, 0.323], ["O", 0.5196, 0.2014, 0.2533], ["O", 0.9571, 0.9564, 0.3402], ["O", 0.712, 0.4136, 0.1967], ["O", 0.8894, 0.2675, 0.4927], ["Hf", 0.1679, 0.7923, 0.4533], ["O", 0.0294, 0.6618, 0.6946], ["O", 0.8585, 0.1387, 0.3521], ["O", 0.8265, 0.2791, 0.2569], ["O", 0.2899, 0.8103, 0.7206], ["O", 0.0668, 0.8668, 0.4916], ["O", 0.5669, 0.1444, 0.5923], ["O", 0.5495, 0.2324, 0.8107], ["O", 0.6761, 0.6553, 0.5103], ["O", 0.8048, 0.4554, 0.6513], ["O", 0.1553, 0.4329, 0.527], ["O", 0.0764, 0.7768, 0.3869], ["O", 0.3825, 0.1491, 0.8961], ["O", 0.561, 0.1324, 0.4906], ["O", 0.2521, 0.2924, 0.7475], ["Ta", 0.129, 0.0886, 0.7733], ["O", 0.0561, 0.8133, 0.3036], ["O", 0.6433, 0.0018, 0.5399], ["O", 0.5986, 0.0982, 0.6785], ["O", 0.0058, 0.0939, 0.7211], ["O", 0.9296, 0.0952, 0.4426], ["O", 0.5591, 0.8089, 0.4686], ["O", 0.5465, 0.6938, 0.5779], ["O", 0.6597, 0.5241, 0.7142], ["O", 0.0031, 0.4048, 0.7102], ["Ta", 0.1788, 0.6009, 0.5463], ["O", 0.4458, 0.6086, 0.4199], ["O", 0.854, 0.9005, 0.5296], ["Ta", 0.4972, 0.9242, 0.4969], ["Ta", 0.4611, 0.7838, 0.399], ["Ta", 0.4474, 0.702, 0.6295], ["O", 0.889, 0.547, 0.2793], ["Ta", 0.1582, 0.8557, 0.693], ["Hf", 0.8533, 0.9034, 0.681], ["Ta", 0.5756, 0.1546, 0.7572], ["O", 0.7655, 0.2841, 0.7412], ["O", 0.2895, 0.9786, 0.6463], ["Ta", 0.69, 0.0425, 0.6253], ["Hf", 0.4432, 0.3181, 0.8418], ["O", 0.4197, 0.7273, 0.3327], ["Ta", 0.9953, 0.6255, 0.3354], ["O", 0.6636, 0.531, 0.5901], ["O", 0.429, 0.3185, 0.3566], ["O", 0.7798, 0.7351, 0.8304], ["O", 0.508, 0.7678, 0.6974], ["O", 0.7774, 0.4139, 0.5388], ["Ta", 0.7308, 0.3797, 0.2565], ["Ta", 0.7332, 0.6172, 0.7772], ["O", 0.1799, 0.3466, 0.4352], ["Hf", 0.6494, 0.6956, 0.4469], ["Ta", 0.5833, 0.505, 0.6535], ["Ta", 0.7402, 0.7487, 0.5731], ["Ta", 0.4009, 0.2572, 0.2898], ["O", 0.2703, 0.6226, 0.6094], ["Hf", 0.7273, 0.2194, 0.5345], ["O", 0.2598, 0.1516, 0.821], ["O", 0.031, 0.576, 0.5848], ["Ta", 0.7656, 0.8978, 0.8122], ["O", 0.7699, 0.9216, 0.6124], ["O", 0.5736, 0.4854, 0.8035], ["O", 0.315, 0.0178, 0.3868], ["O", 0.2864, 0.7309, 0.4174], ["O", 0.3449, 0.3378, 0.2505], ["Ta", 0.1351, 0.9647, 0.3583], ["O", 0.8598, 0.5556, 0.7716], ["O", 0.0765, 0.3808, 0.2886], ["O", 0.0137, 0.8834, 0.6686], ["O", 0.7808, 0.7984, 0.7435], ["O", 0.3455, 0.7675, 0.5272], ["O", 0.3335, 0.9559, 0.4797], ["O", 0.7244, 0.7116, 0.648], ["H", 0.0706, 0.355, 0.255], ["H", 0.0291, 0.8272, 0.2721], ["H", 0.4974, 0.1671, 0.2205], ["H", 0.3474, 0.4835, 0.2375], ["H", 0.6041, 0.4931, 0.9025], ["H", 0.7762, 0.9039, 0.9058], ["H", 0.4483, 0.1556, 0.9196], ["H", 0.3258, 0.0573, 0.8855]]}, "definitions": "The barrier for holes is the channel's valence edge less the insulator's, and that for electrons is the insulator's conduction edge less the channel's. By our own rule, the glass's valence edge passes over one filled level for every 20 anions, which in oxides usually puts it 0.2 to 0.7 eV under the highest, and with nitrogen can put it further. Its conduction edge passes over up to as many empty levels that are spread over fewer than ten atoms.", "run_times": ["r²SCAN and HSE06 on the channel in our DFT code, 2 runs (3 to 12 atoms): 24 to 45 s each on 16 vCPUs (AMD EPYC, Intel Xeon).", "melt, quench and vibrations of the glass with PET-MAD, 6 runs (102 atoms): 1,448 to 2,273 s each on 4 vCPUs (AMD EPYC).", "r²SCAN relaxation of the glass in our DFT code, 6 runs (102 atoms): 154 to 651 s each on 16 vCPUs (AMD EPYC, Intel Xeon).", "levels of the glass in our DFT code, once with HSE06 and twice with dielectric-dependent PBE0, 6 runs (102 atoms): 283 to 591 s each on 16 vCPUs (AMD EPYC, Intel Xeon).", "melt and quench of the film with PET-MAD, 16 runs (131 atoms): 1,069 to 2,166 s each on 4 vCPUs (AMD EPYC, Intel Xeon).", "relaxation of the sheet on the film with PET-MAD and D3, 16 runs (167 atoms): 312 to 773 s each on 4 vCPUs (AMD EPYC, Intel Xeon).", "r²SCAN+rVV10 relaxation of the stack in our DFT code, 16 runs (167 atoms): 87 to 355 s each on 16 vCPUs (AMD EPYC, Intel Xeon)."]}